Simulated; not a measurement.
{"material": "amorphous SiO₂/largely crystalline HfO₂ with an oxide layer of 75% P and 25% Li", "family": "dipole layers between amorphous silica and largely crystalline hafnia", "design": {"dopant": "Li", "codopant": "P", "share": 75}, "added_cations_1e14_per_cm2": {"Li": 1.81, "P": 5.44}, "method": "Learned potentials made this structure. NEP89 quenched the two films, and PET-MAD relaxed them, and then, with every mass set to 25 u, melted the middle of the stack at 5000 K, held it at 3200 K for 4.5 ps, cooled it to 1400 K in 9 ps and then to 100 K, and relaxed it. r²SCAN at 500 eV (PAW, Γ point, dipole correction) then relaxed it for up to 12 steps, towards 0.12 eV/Å. Atoms tagged 0 stayed where the potentials put them, and those tagged 2 moved as one body. The undoped stacks' and crystalline oxides' values were calculated beforehand in the DFT code, with the same PAW files. A threshold shift is the vacuum step of a blank, which is the same stack with a layer of HfO₂, less this stack's. In trials with P alone, no chain of bonds joined the silica to the hafnia in 3 of 16 cells. The shift of such a cell is that of two separate faces with the oxide between them, and not of a bonded gate stack.", "check_against_measurements": "This method missed its check: for six elements, differences between mean shifts were 0.32 V off, where 0.25 was allowed and predicting no change gives 0.44. That supports a large change's direction, and not its size. The other quantities are unchecked. No measured shift was compared for Li. No measured shift was compared for P.", "limits": "There is no silicon channel, gate metal or fixed charge, and the layer was put at the interface by hand. The potentials have no explicit long-range electrostatics. PET-MAD's energies favour large dipoles more than r²SCAN's do, so it probably exaggerates differences between layers. The slab's free faces can set its gap. The melt's height is fixed by an assumed volume for each oxide, which the added thickness mostly repeats.", "note": "This is one small glass. Its step scatters from glass to glass by 0.6 to 1.2 V, depending on the layer, so only the mean of many is a prediction. A state's shares are as the DFT code divides it among the atoms, and another division would give other shares.", "zero_of_the_shifts": "The blank only adds HfO₂ to HfO₂, which should shift nothing, yet its vacuum step lies 0.26 ± 0.05 V from that of the stack with no layer, for an unknown cause. So the zero of these shifts is unsure by about that much, and those from the blank were mostly more negative than the measured ones.", "threshold_shift_of_all_cells_V": {"mean": -0.681, "standard_error": 0.123, "cells": 127, "mean_from_the_stack_with_no_layer": -0.417}, "r2SCAN": {"vacuum_step_hafnia_less_silica_eV": -0.811, "slab_gap_eV": 3.823, "highest_filled_state_shares": {"O": 0.95, "Si": 0.0, "Hf": 0.05, "P": 0.0, "Li": 0.0}, "lowest_empty_state_shares": {"O": 0.36, "Si": 0.0, "Hf": 0.63, "P": 0.01, "Li": 0.0}, "threshold_shift_V": -0.215, "largest_force_left_eV_per_angstrom": 1.277, "dopants": {"Li": {"effective_coordination_number": 2.88, "oxygen_bond_angstrom": 1.911, "share_of_its_oxygens_on_Si": 0.0, "share_of_its_oxygens_on_Hf": 0.86}, "P": {"effective_coordination_number": 3.94, "oxygen_bond_angstrom": 1.535, "share_of_its_oxygens_on_Si": 0.13, "share_of_its_oxygens_on_Hf": 0.78}}, "Si_O_Si_bridges": 45, "oxygens_on_one_Si": 6, "O_O_bonds": 0}, "structure_from_the_learned_potentials": {"cell_angstrom": [10.5, 10.5, 30.0], "elements": "O Si O Si O O O O O O Si O Si O O O O Si O Si O O O Si O O Si O O O O Si Si Si O O Si O Si O O O O O O O Si Si Si O Si O Si Si O Si O O O O Si O Si Si O O O O O O Si O O Hf O O O O O O O Hf O O Hf O O Hf Hf Hf Hf O O O O O Hf O O O O O Hf O Hf Hf Hf O Hf O Hf Hf O O O Hf O Hf Hf O O O O Hf O O O O O O Hf O O Hf O O Hf O O Hf Hf O O O O O O O P O O O O O P Li O O P O O P O P Li O O P", "tags": "100011000101101101011011100110011111000111001110001001111000010000000100112112122211122211122211212112212121122112112112212212222112221121122211111111111111111111111111", "positions_angstrom": [[1.068, 3.738, 9.741], [8.499, 0.38, 6.722], [6.005, 5.307, 8.314], [9.253, 5.872, 7.257], [7.609, 2.096, 12.244], [6.741, 3.856, 10.486], [2.183, 1.842, 8.503], [8.112, 10.235, 8.165], [0.698, 2.908, 6.582], [6.295, 9.029, 9.71], [9.8, 2.844, 7.429], [9.82, 5.506, 10.549], [1.005, 2.16, 9.538], [5.594, 0.103, 7.695], [3.129, 3.6, 12.237], [9.32, 0.39, 11.098], [1.512, 9.627, 8.171], [6.805, 8.566, 11.188], [10.091, 1.973, 8.766], [9.436, 7.026, 10.14], [4.217, 4.04, 9.836], [7.318, 10.379, 5.71], [6.889, 1.033, 10.002], [3.487, 4.721, 11.098], [7.209, 9.902, 12.036], [7.854, 5.862, 6.424], [1.434, 7.113, 6.408], [1.138, 9.639, 12.116], [2.758, 8.499, 10.129], [1.994, 0.681, 6.142], [9.397, 4.352, 7.795], [1.711, 8.309, 11.362], [0.228, 0.438, 11.862], [1.866, 3.752, 13.26], [2.806, 7.755, 12.48], [5.562, 8.023, 12.053], [5.011, 2.874, 6.507], [5.503, 6.865, 6.207], [4.252, 7.87, 6.214], [8.11, 7.595, 10.922], [4.608, 6.647, 14.105], [1.149, 1.408, 10.954], [9.069, 6.907, 8.52], [4.816, 9.271, 5.499], [0.31, 7.803, 10.632], [2.088, 5.6, 10.914], [7.118, 3.637, 12.075], [2.5, 8.381, 8.563], [2.096, 2.129, 6.898], [8.59, 2.023, 6.699], [4.324, 7.12, 12.576], [5.71, 4.23, 5.926], [5.738, 3.947, 9.19], [0.681, 4.757, 10.905], [8.394, 4.57, 12.552], [7.756, 0.763, 11.359], [0.552, 3.946, 12.307], [1.685, 7.072, 8.027], [0.053, 6.23, 6.289], [9.991, 10.393, 6.416], [1.025, 9.971, 6.641], [5.991, 3.976, 13.173], [6.66, 10.376, 8.877], [6.28, 5.552, 6.713], [3.852, 8.416, 7.681], [5.303, 1.534, 5.625], [3.381, 3.003, 6.473], [5.571, 2.79, 8.051], [1.128, 8.597, 5.813], [10.309, 0.957, 13.393], [5.718, 0.02, 6.072], [2.946, 6.941, 5.722], [4.3, 10.417, 15.678], [1.122, 2.059, 17.909], [6.396, 9.228, 22.682], [1.483, 8.059, 15.033], [2.274, 0.513, 18.44], [6.393, 3.981, 22.683], [0.113, 6.433, 19.074], [8.146, 3.655, 24.494], [8.146, 8.906, 24.495], [4.644, 5.095, 22.976], [1.036, 0.332, 20.841], [1.162, 4.762, 20.854], [9.882, 4.73, 19.876], [9.894, 9.229, 22.678], [1.152, 1.213, 24.441], [8.144, 10.344, 22.968], [0.332, 8.946, 16.388], [3.03, 4.436, 20.028], [0.676, 6.227, 15.107], [9.898, 1.254, 22.487], [4.646, 1.213, 24.441], [2.892, 3.982, 22.684], [9.833, 0.951, 18.371], [1.44, 5.87, 16.979], [4.646, 10.343, 22.969], [4.617, 10.312, 20.771], [1.143, 3.653, 24.501], [6.636, 0.765, 16.259], [4.717, 5.273, 20.854], [6.395, 6.505, 22.492], [2.894, 7.759, 24.073], [5.338, 9.991, 17.95], [2.894, 2.506, 24.068], [5.68, 5.14, 14.736], [9.895, 2.508, 24.069], [3.858, 4.084, 18.1], [9.6, 1.036, 20.412], [1.14, 8.906, 24.495], [1.145, 5.094, 22.976], [6.254, 9.869, 19.774], [4.439, 2.599, 20.472], [2.897, 1.259, 22.481], [6.413, 4.249, 19.083], [2.911, 0.98, 20.244], [4.64, 3.653, 24.497], [6.444, 6.154, 20.38], [8.525, 1.236, 16.821], [9.898, 3.978, 22.682], [8.138, 1.216, 24.439], [1.402, 8.205, 17.968], [1.151, 6.466, 24.445], [1.143, 10.345, 22.968], [8.143, 10.248, 20.801], [2.899, 6.509, 22.489], [2.893, 9.233, 22.686], [9.894, 6.505, 22.491], [8.146, 6.465, 24.447], [4.523, 3.741, 15.671], [6.433, 2.622, 20.489], [6.393, 1.256, 22.483], [4.646, 8.903, 24.495], [6.396, 7.757, 24.073], [2.035, 2.695, 19.615], [8.638, 2.782, 20.501], [9.895, 7.761, 24.071], [8.134, 5.329, 20.896], [6.502, 7.904, 19.608], [6.393, 2.508, 24.066], [8.147, 5.095, 22.974], [4.645, 6.462, 24.451], [9.785, 7.343, 16.179], [6.816, 1.253, 19.206], [4.504, 5.83, 11.626], [7.738, 3.17, 17.186], [10.209, 2.027, 15.72], [9.163, 10.052, 16.182], [0.625, 1.365, 14.662], [1.686, 2.328, 14.08], [2.017, 4.973, 14.25], [1.304, 0.19, 15.335], [7.489, 6.042, 14.329], [2.441, 2.746, 16.562], [5.209, 0.426, 16.728], [8.232, 6.582, 16.626], [9.829, 6.54, 13.348], [6.465, 5.292, 16.721], [8.821, 5.475, 13.768], [9.541, 4.729, 14.895], [8.355, 5.435, 18.253], [3.867, 3.155, 16.909], [4.676, 1.851, 17.334], [1.407, 6.692, 18.29], [2.879, 9.455, 14.887], [10.441, 3.566, 18.44], [2.628, 6.259, 19.119], [7.271, 4.482, 17.763]]}, "structure_after_r2SCAN": {"cell_angstrom": [10.5, 10.5, 30.0], "elements": "O Si O Si O O O O O O Si O Si O O O O Si O Si O O O Si O O Si O O O O Si Si Si O O Si O Si O O O O O O O Si Si Si O Si O Si Si O Si O O O O Si O Si Si O O O O O O Si O O Hf O O O O O O O Hf O O Hf O O Hf Hf Hf Hf O O O O O Hf O O O O O Hf O Hf Hf Hf O Hf O Hf Hf O O O Hf O Hf Hf O O O O Hf O O O O O O Hf O O Hf O O Hf O O Hf Hf O O O O O O O P O O O O O P Li O O P O O P O P Li O O P", "tags": "100011000101101101011011100110011111000111001110001001111000010000000100112112122211122211122211212112212121122112112112212212222112221121122211111111111111111111111111", "positions_angstrom": [[1.079, 3.773, 9.669], [8.499, 0.38, 6.722], [6.005, 5.307, 8.314], [9.253, 5.872, 7.257], [7.67, 2.08, 12.219], [6.788, 3.822, 10.427], [2.183, 1.842, 8.503], [8.112, 10.235, 8.165], [0.698, 2.908, 6.582], [6.296, 9.029, 9.7], [9.8, 2.844, 7.429], [9.822, 5.526, 10.505], [1.007, 2.188, 9.524], [5.594, 0.103, 7.695], [3.12, 3.653, 12.223], [9.337, 0.344, 11.05], [1.512, 9.627, 8.171], [6.774, 8.56, 11.187], [10.091, 1.973, 8.766], [9.406, 7.04, 10.137], [4.227, 4.052, 9.836], [7.318, 10.379, 5.71], [6.898, 1.027, 9.999], [3.485, 4.755, 11.077], [7.234, 9.884, 12.022], [7.854, 5.862, 6.424], [1.434, 7.113, 6.408], [1.178, 9.669, 12.053], [2.752, 8.461, 10.126], [1.994, 0.681, 6.142], [9.397, 4.352, 7.795], [1.688, 8.299, 11.343], [0.236, 0.444, 11.824], [1.827, 3.798, 13.211], [2.74, 7.731, 12.49], [5.481, 8.104, 12.04], [5.011, 2.874, 6.507], [5.503, 6.865, 6.207], [4.252, 7.87, 6.214], [8.058, 7.558, 10.914], [4.573, 6.651, 14.072], [1.129, 1.461, 10.948], [9.069, 6.907, 8.52], [4.816, 9.271, 5.499], [0.27, 7.836, 10.621], [2.085, 5.627, 10.858], [7.167, 3.61, 12.008], [2.5, 8.381, 8.563], [2.096, 2.129, 6.898], [8.59, 2.023, 6.699], [4.285, 7.147, 12.558], [5.71, 4.23, 5.926], [5.738, 3.947, 9.19], [0.681, 4.78, 10.84], [8.425, 4.564, 12.463], [7.782, 0.738, 11.342], [0.536, 3.964, 12.23], [1.685, 7.072, 8.027], [0.053, 6.23, 6.289], [9.991, 10.393, 6.416], [1.025, 9.971, 6.641], [6.008, 3.975, 13.051], [6.66, 10.376, 8.877], [6.28, 5.552, 6.713], [3.852, 8.416, 7.681], [5.303, 1.534, 5.625], [3.381, 3.003, 6.473], [5.571, 2.79, 8.051], [1.128, 8.597, 5.813], [10.309, 0.907, 13.357], [5.718, 0.02, 6.072], [2.946, 6.941, 5.722], [4.21, 10.32, 15.424], [1.205, 1.614, 17.5], [6.436, 8.996, 22.286], [1.372, 8.156, 15.095], [2.328, 0.163, 18.07], [6.433, 3.75, 22.287], [0.028, 6.03, 18.922], [8.186, 3.424, 24.098], [8.186, 8.675, 24.099], [4.684, 4.864, 22.581], [1.083, 0.195, 20.438], [1.17, 4.33, 20.488], [9.834, 4.284, 19.67], [9.934, 8.998, 22.282], [1.192, 0.981, 24.046], [8.184, 10.112, 22.572], [0.126, 8.974, 16.443], [3.069, 4.196, 19.692], [0.628, 6.334, 15.013], [9.938, 1.023, 22.091], [4.686, 0.981, 24.045], [2.932, 3.751, 22.288], [9.901, 0.174, 17.959], [1.326, 5.735, 16.812], [4.686, 10.111, 22.573], [4.723, 10.114, 20.391], [1.183, 3.421, 24.106], [6.58, 0.489, 15.974], [4.768, 5.045, 20.47], [6.435, 6.274, 22.096], [2.934, 7.527, 23.677], [5.269, 9.839, 17.696], [2.934, 2.274, 23.673], [5.669, 5.123, 14.599], [9.935, 2.277, 23.674], [4.002, 4.004, 17.816], [9.67, 0.901, 19.977], [1.18, 8.674, 24.1], [1.185, 4.862, 22.58], [6.348, 9.616, 19.401], [4.486, 2.356, 20.156], [2.937, 1.028, 22.085], [6.526, 3.956, 18.745], [2.99, 0.777, 19.879], [4.681, 3.422, 24.101], [6.468, 5.923, 20.004], [8.443, 0.955, 16.672], [9.938, 3.746, 22.287], [8.178, 0.984, 24.043], [1.2, 7.992, 17.976], [1.191, 6.234, 24.049], [1.184, 10.114, 22.572], [8.208, 10.066, 20.416], [2.939, 6.277, 22.093], [2.933, 9.002, 22.291], [9.934, 6.273, 22.096], [8.187, 6.233, 24.051], [4.578, 3.588, 15.402], [6.486, 2.296, 20.124], [6.433, 1.024, 22.087], [4.686, 8.671, 24.099], [6.436, 7.525, 23.678], [2.206, 2.458, 19.07], [8.503, 2.538, 20.434], [9.935, 7.53, 23.675], [8.172, 5.137, 20.511], [6.569, 7.667, 19.203], [6.433, 2.276, 23.671], [8.187, 4.863, 22.578], [4.685, 6.231, 24.055], [9.676, 7.341, 16.141], [7.053, 0.998, 18.72], [4.497, 5.887, 11.574], [7.571, 2.873, 16.641], [10.14, 2.073, 15.641], [9.03, 10.027, 15.546], [0.568, 1.417, 14.608], [1.619, 2.357, 13.982], [1.938, 5.028, 14.191], [1.274, 0.319, 15.41], [7.406, 6.106, 14.095], [2.479, 2.673, 16.381], [5.16, 0.254, 16.462], [8.368, 6.166, 16.377], [9.8, 6.576, 13.222], [6.573, 5.163, 16.518], [8.772, 5.537, 13.648], [9.419, 4.854, 14.853], [8.608, 4.843, 17.855], [3.93, 3.041, 16.655], [4.689, 1.704, 17.094], [1.284, 6.482, 18.169], [2.713, 9.435, 14.809], [10.194, 2.556, 18.615], [2.548, 6.031, 18.923], [7.338, 4.145, 17.402]]}, "run_times": ["melt and quench of 2 cells with the learned potential PET-MAD, 64 runs (168 atoms): 2,181 to 4,657 s each on 4 vCPUs (AMD EPYC, Intel Xeon).", "r²SCAN relaxation, 128 runs (168 atoms): 106 to 568 s each on 16 vCPUs (AMD EPYC, Intel Xeon).", "HSE06 single point, 4 runs (168 atoms): 390 to 736 s each on 16 vCPUs (AMD EPYC, Intel Xeon)."]}